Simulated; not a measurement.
{"formula": "Ag3Sc3ZrS8", "space_group": "R-3m", "property": "band gap under pressure", "method": {"name": "r²SCAN, from cells of slightly less and more volume with the shape and atoms relaxed, at 0 K", "program": "dft", "known_error": "In our tests of r²SCAN on nine mostly stiff crystals without moments, the gap's dE/d ln V was on average 1.0 eV from the measured one and its dE/dP 7 meV per GPa, though a soft crystal's error per GPa can be many times that."}, "notes": ["The remaining notes are on the crystal's structure and ground state.", "r²SCAN puts Cu's and Ag's filled d levels too high, so such a compound's gap is typically 0.6 to 1.1 eV too narrow, and can close."], "values": {"gap_slope_with_pressure_meV_per_GPa": -42.5, "gap_slope_with_log_volume_eV": 2.72, "least_direct_gap_slope_with_log_volume_eV": 2.5, "hydrostatic_bulk_modulus_GPa": 64.1}, "structure": {"cell": {"a": 7.498, "c": 19.042}, "sites": [["Ag", "9d", 0.5, 0, 0.5], ["Sc", "9e", 0.5, 0, 0], ["Zr", "3a", 0, 0, 0], ["S", "6c", 0, 0, 0.2582], ["S", "18h", 0.1661, 0.8339, 0.0746]], "relaxed_in": "r²SCAN", "starting_structure": "a calculated one from the Alexandria database"}, "ground_state": {"method": "r²SCAN", "program": "dft", "energy_above_hull_meV_per_atom": 42, "band_gap_eV": 1.49, "magnetic_order": "none"}, "notes_on_the_results": {"notes": ["With 2% less and more volume (steps of 0.02 in ln V), and the shape and atoms relaxed, the pressure changes by +1.35 and −1.21 GPa, which is a bulk modulus of 64.1 GPa. Each 1% of volume changes a by 0.22% and c by 0.55%.", "The r²SCAN gap changes by −54 meV when squeezed and by +55 meV when stretched, so dE/d ln V is 2.72 eV and dE/dP is −42.5 meV per GPa.", "The least direct gap changes by −50 meV when squeezed and by +50 meV when stretched, so its dE/d ln V is 2.50 eV and its dE/dP is −39.0 meV per GPa."]}, "run_times": {"this_property": ["r²SCAN relaxation in a fixed cell, 5 runs (15 atoms, 5×5×5 k-mesh): from 8 s (1 step) to 13 s (3 steps) on 16 vCPUs (AMD EPYC), summing to 51 s.", "r²SCAN single point with band energies, 3 runs (15 atoms, 3×3×3 k-mesh, bands at 14 k-points): 10 to 11 s each on 4 vCPUs (AMD EPYC), summing to 32 s.", "Together these used 16 vCPU-minutes."]}}